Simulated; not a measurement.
{"series": "The ions of Mo(NtBu)ₙ(OH), in the gas", "what_changes": "the number of NtBu ligands, n", "about": "These values are gathered from the members' own records, and the series may have further members that aren't given here. A pair of members is compared in the methods that have both. The methods disagree on it if two put it in opposite orders, each by more than any stated margin, and it's otherwise too close to tell if one is within that margin. Signs are counted likewise. A percentage is null where the mean size is within the margin. Agreement between methods doesn't show that they're right.", "quantities": [{"quantity": "the vertical ionisation energy, in eV", "methods_and_checks": ["Single points in PySCF, in a triple-zeta basis with diffuse functions (quadruple zeta for CCSD(T)), on ωB97X-D3(BJ) structures, with a shared spin–orbit shift and, unless the value is vertical, zero-point energy. A member may never have been made. The check that follows covers only the members that are marked as within it. On 24 measured vertical ionisation energies of transition metals' compounds (d⁰ and d¹⁰ halides and oxides, metallocenes and two carbonyls), ωB97M-V is off by a mean of 0.22 eV (2.3%), which passes the limit of 5% that was set beforehand, as do its trends."], "members": [{"member": "Mo(OH)", "ωB97M-V": 7.48, "PBE0-D3(BJ)": 7.66, "r²SCAN-D4": 7.85, "B2GP-PLYP-D3(BJ)": 7.53, "CCSD(T)": 7.65}, {"member": "Mo(NtBu)(OH)", "note": "In the reference determinant of B2GP-PLYP-D3(BJ), Mo(NtBu)(OH)⁺ at the neutral's structure is a mixture of spins (⟨S²⟩ is 2.32, against 2.00 for a pure triplet), which makes B2GP-PLYP-D3(BJ) less sure.", "ωB97M-V": 7.39, "PBE0-D3(BJ)": 7.47, "r²SCAN-D4": 7.58, "B2GP-PLYP-D3(BJ)": 7.57, "CCSD(T)": 7.57}, {"member": "Mo(NtBu)2(OH)", "ωB97M-V": 7.55, "PBE0-D3(BJ)": 7.45, "r²SCAN-D4": 7.36, "B2GP-PLYP-D3(BJ)": 7.19}], "agreement": {"margin": 0.05, "all methods": {"on_each_member's_sign": {"agree": 3, "disagree": 0}, "on_each_pair's_order": {"agree": 0, "disagree": 2, "too_close_to_tell": 1}}, "PBE0-D3(BJ) against ωB97M-V": {"on_each_member's_sign": {"agree": 3, "disagree": 0}, "on_each_pair's_order": {"agree": 1, "disagree": 1, "too_close_to_tell": 1}, "mean_difference": 0.0533, "mean_absolute_difference_as_percent_of_the_mean_size": 1.6, "mean_absolute_difference_in_changes_between_members_as_percent_of_their_mean_size": 175.0}, "r²SCAN-D4 against ωB97M-V": {"on_each_member's_sign": {"agree": 3, "disagree": 0}, "on_each_pair's_order": {"agree": 1, "disagree": 2}, "mean_difference": 0.123, "mean_absolute_difference_as_percent_of_the_mean_size": 3.3, "mean_absolute_difference_in_changes_between_members_as_percent_of_their_mean_size": 350.0}, "B2GP-PLYP-D3(BJ) against ωB97M-V": {"on_each_member's_sign": {"agree": 3, "disagree": 0}, "on_each_pair's_order": {"agree": 0, "disagree": 2, "too_close_to_tell": 1}, "mean_difference": -0.0433, "mean_absolute_difference_as_percent_of_the_mean_size": 2.6, "mean_absolute_difference_in_changes_between_members_as_percent_of_their_mean_size": 337.5}, "CCSD(T) against ωB97M-V": {"on_each_member's_sign": {"agree": 2, "disagree": 0}, "on_each_pair's_order": {"agree": 1, "disagree": 0}, "mean_difference": 0.175, "mean_absolute_difference_as_percent_of_the_mean_size": 2.4, "mean_absolute_difference_in_changes_between_members_as_percent_of_their_mean_size": 11.1}}}, {"quantity": "the adiabatic ionisation energy, in eV", "methods_and_checks": ["Single points in PySCF, in a triple-zeta basis with diffuse functions (quadruple zeta for CCSD(T)), on ωB97X-D3(BJ) structures, with a shared spin–orbit shift and, unless the value is vertical, zero-point energy. A member may never have been made. Each ion has the lowest form that any start reached. Other isomers weren't searched for, and may lie lower. The check that follows covers only the members that are marked as within it. On 23 measured adiabatic ionisation energies of transition metals' compounds (small oxides, carbonyls, Cp compounds and three monofluorides), ωB97M-V is off by a mean of 0.22 eV (2.9%), which passes the limit of 5% that was set beforehand, as do its trends."], "members": [{"member": "Mo(OH)", "ωB97M-V": 7.39, "PBE0-D3(BJ)": 7.57, "r²SCAN-D4": 7.76, "B2GP-PLYP-D3(BJ)": 7.46, "CCSD(T)": 7.58}, {"member": "Mo(NtBu)(OH)", "note": "In the reference determinant of B2GP-PLYP-D3(BJ), Mo(NtBu)(OH)⁺ is a mixture of spins (⟨S²⟩ is 2.24, against 2.00 for a pure triplet), which makes B2GP-PLYP-D3(BJ) less sure.", "ωB97M-V": 6.98, "PBE0-D3(BJ)": 6.98, "r²SCAN-D4": 6.92, "B2GP-PLYP-D3(BJ)": 6.99, "CCSD(T)": 7.07}, {"member": "Mo(NtBu)2(OH)", "ωB97M-V": 7.1, "PBE0-D3(BJ)": 6.94, "r²SCAN-D4": 6.86, "B2GP-PLYP-D3(BJ)": 6.63}], "agreement": {"margin": 0.05, "all methods": {"on_each_member's_sign": {"agree": 3, "disagree": 0}, "on_each_pair's_order": {"agree": 2, "disagree": 1}}, "PBE0-D3(BJ) against ωB97M-V": {"on_each_member's_sign": {"agree": 3, "disagree": 0}, "on_each_pair's_order": {"agree": 2, "disagree": 0, "too_close_to_tell": 1}, "mean_difference": 0.00667, "mean_absolute_difference_as_percent_of_the_mean_size": 1.6, "mean_absolute_difference_in_changes_between_members_as_percent_of_their_mean_size": 82.9}, "r²SCAN-D4 against ωB97M-V": {"on_each_member's_sign": {"agree": 3, "disagree": 0}, "on_each_pair's_order": {"agree": 2, "disagree": 1}, "mean_difference": 0.0233, "mean_absolute_difference_as_percent_of_the_mean_size": 3.1, "mean_absolute_difference_in_changes_between_members_as_percent_of_their_mean_size": 148.8}, "B2GP-PLYP-D3(BJ) against ωB97M-V": {"on_each_member's_sign": {"agree": 3, "disagree": 0}, "on_each_pair's_order": {"agree": 2, "disagree": 1}, "mean_difference": -0.13, "mean_absolute_difference_as_percent_of_the_mean_size": 2.6, "mean_absolute_difference_in_changes_between_members_as_percent_of_their_mean_size": 131.7}, "CCSD(T) against ωB97M-V": {"on_each_member's_sign": {"agree": 2, "disagree": 0}, "on_each_pair's_order": {"agree": 1, "disagree": 0}, "mean_difference": 0.14, "mean_absolute_difference_as_percent_of_the_mean_size": 1.9, "mean_absolute_difference_in_changes_between_members_as_percent_of_their_mean_size": 24.4}}}, {"quantity": "the adiabatic electron affinity, in eV", "methods_and_checks": ["Single points in PySCF, in a triple-zeta basis with diffuse functions (quadruple zeta for CCSD(T)), on ωB97X-D3(BJ) structures, with a shared spin–orbit shift and, unless the value is vertical, zero-point energy. A member may never have been made. Each ion has the lowest form that any start reached. Other isomers weren't searched for, and may lie lower. The check that follows covers only the members that are marked as within it. On 36 measured adiabatic electron affinities of transition metals' compounds (mostly oxides and carbonyls, with only two halides), ωB97M-V is off by a mean of 0.20 eV (9.8%), which passes the limit of 12% that was set beforehand, as do its trends."], "members": [{"member": "Mo(OH)", "ωB97M-V": 0.74, "PBE0-D3(BJ)": 0.5, "r²SCAN-D4": 0.49, "B2GP-PLYP-D3(BJ)": 0.64, "CCSD(T)": 0.8}, {"member": "Mo(NtBu)(OH)", "note": "In the reference determinant of B2GP-PLYP-D3(BJ), Mo(NtBu)(OH)⁻ is a mixture of spins (⟨S²⟩ is 2.21, against 2.00 for a pure triplet), which makes B2GP-PLYP-D3(BJ) less sure.", "ωB97M-V": 0.97, "PBE0-D3(BJ)": 0.64, "r²SCAN-D4": 0.56, "B2GP-PLYP-D3(BJ)": 0.89, "CCSD(T)": 0.93}, {"member": "Mo(NtBu)2(OH)", "ωB97M-V": 1.43, "PBE0-D3(BJ)": 1.19, "r²SCAN-D4": 1.15, "B2GP-PLYP-D3(BJ)": 1.31}], "agreement": {"margin": 0.05, "all methods": {"on_each_member's_sign": {"agree": 3, "disagree": 0}, "on_each_pair's_order": {"agree": 3, "disagree": 0}}, "PBE0-D3(BJ) against ωB97M-V": {"on_each_member's_sign": {"agree": 3, "disagree": 0}, "on_each_pair's_order": {"agree": 3, "disagree": 0}, "mean_difference": -0.27, "mean_absolute_difference_as_percent_of_the_mean_size": 25.8, "mean_absolute_difference_in_changes_between_members_as_percent_of_their_mean_size": 13.0}, "r²SCAN-D4 against ωB97M-V": {"on_each_member's_sign": {"agree": 3, "disagree": 0}, "on_each_pair's_order": {"agree": 3, "disagree": 0}, "mean_difference": -0.313, "mean_absolute_difference_as_percent_of_the_mean_size": 29.9, "mean_absolute_difference_in_changes_between_members_as_percent_of_their_mean_size": 23.2}, "B2GP-PLYP-D3(BJ) against ωB97M-V": {"on_each_member's_sign": {"agree": 3, "disagree": 0}, "on_each_pair's_order": {"agree": 3, "disagree": 0}, "mean_difference": -0.1, "mean_absolute_difference_as_percent_of_the_mean_size": 9.6, "mean_absolute_difference_in_changes_between_members_as_percent_of_their_mean_size": 5.8}, "CCSD(T) against ωB97M-V": {"on_each_member's_sign": {"agree": 2, "disagree": 0}, "on_each_pair's_order": {"agree": 1, "disagree": 0}, "mean_difference": 0.01, "mean_absolute_difference_as_percent_of_the_mean_size": 5.8, "mean_absolute_difference_in_changes_between_members_as_percent_of_their_mean_size": 43.5}}}, {"quantity": "the peak of the total cross section for ionisation by electrons, in Å²", "methods_and_checks": ["The binary-encounter-Bethe (BEB) model, on PySCF's Hartree–Fock orbitals with its threshold moved to DFT's ionisation energy, or on G₀W₀'s levels from ωB97X-D3(BJ). Both have core potentials beyond Ne. On 1 measured peak cross section of a transition metal's compound, BEB on Hartree–Fock's levels is off by 0.30 Å² (2.0%), but that is too few to judge."], "members": [{"member": "Mo(OH)", "BEB on Hartree–Fock's levels": 7.44, "BEB on G₀W₀'s levels": 9.04}, {"member": "Mo(NtBu)(OH)", "BEB on Hartree–Fock's levels": 18.9, "BEB on G₀W₀'s levels": 22.2}, {"member": "Mo(NtBu)2(OH)", "BEB on Hartree–Fock's levels": 30.3, "BEB on G₀W₀'s levels": 35.7}], "agreement": {"BEB on G₀W₀'s levels against BEB on Hartree–Fock's levels": {"on_each_member's_sign": {"agree": 3, "disagree": 0}, "on_each_pair's_order": {"agree": 3, "disagree": 0}, "mean_difference": 3.43, "mean_absolute_difference_as_percent_of_the_mean_size": 18.2, "mean_absolute_difference_in_changes_between_members_as_percent_of_their_mean_size": 16.6}}}, {"quantity": "the mean static electronic polarisability, in Å³", "methods_and_checks": ["ωB97M-V without its VV10 term, in PySCF, with all electrons in x2c-TZVPPall and diffuse functions. The polarisability is the electronic part alone, from the dipole in small static fields. The check that follows covers only the members that are marked as within it. On 16 measured polarisabilities (of hydrides, halides, three metallocenes and OsO4), ωB97M-V is off by a mean of 0.31 Å³ (3.6%), which passes the limit of 6% that was set beforehand, as do its trends."], "members": [{"member": "Mo(OH)", "ωB97M-V": 10.0}, {"member": "Mo(NtBu)(OH)", "ωB97M-V": 17.0}, {"member": "Mo(NtBu)2(OH)", "ωB97M-V": 25.2}]}]}